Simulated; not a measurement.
{"formula": "Gd6RuCl10", "space_group": "P-1", "property": "electric field gradients and quadrupole couplings", "method": {"name": "r²SCAN+rVV10", "program": "dft", "known_error": "In our tests on 74 crystals, none a known magnet or with a U, 83 quadrupole couplings lay typically 10% from the measured ones, but small ones can be far off, and in four salts with nearly degenerate d orbitals Fe's Mössbauer splittings were mostly 1.6 to 3 times too large."}, "notes": ["The gradients are for atoms at rest. Vzz is the tensor's principal value of largest size. A coupling is the size of eQVzz/h, for the isotope's tabulated quadrupole moment Q (Stone, IAEA, INDC(NDS)-0833, 2021). A site's number counts its element's sites in the structure's order.", "Spin–orbit coupling is left out, which can move the gradients at and beside Gd. In our tests it moved some heavy elements' by next to nothing, and Bi's in Bi₂Se₃ by over half.", "The gradient at Gd1, Gd2 and Gd3 is less sure than the known error says: in our tests on three metals, Gd's was 0.4 to 1.6 times the measured one.", "The gradients are those of the magnetic state, whose order, uneven filling of the orbitals or slight distortion can give a site a gradient or an asymmetry that the structure's symmetry forbids. Where it makes a site's atoms differ, the largest is given. An NQR line leaves out the hyperfine field of that order, which would split it.", "The remaining notes are on the crystal's structure and ground state.", "Without a U, the gap in r²SCAN+rVV10 of a compound with moments on an open d shell can be several times too narrow.", "r²SCAN+rVV10 can choose the wrong magnetic order, or give one to a crystal that really has none."], "caution": "Some of these results are doubtful; see the notes after them.", "structure": {"cell": {"a": 7.119, "b": 8.821, "c": 8.771, "alpha": 110.85, "beta": 97.15, "gamma": 107.79}, "sites": [["Gd", "2i", 0.0168, 0.6829, 0.889], ["Gd", "2i", 0.1357, 0.0492, 0.7503], ["Gd", "2i", 0.3899, 0.1577, 0.2052], ["Ru", "1a", 0, 0, 0], ["Cl", "2i", 0.0993, 0.3727, 0.8362], ["Cl", "2i", 0.1852, 0.7276, 0.6297], ["Cl", "2i", 0.2585, 0.0763, 0.4587], ["Cl", "2i", 0.3819, 0.4794, 0.2892], ["Cl", "2i", 0.4447, 0.8238, 0.0756]], "relaxed_in": "r²SCAN+rVV10", "starting_structure": "a guess, made by putting other elements into another crystal's structure, and relaxing or resizing it with learned potentials"}, "values": {"sites": {"Gd1": {"Vzz_1e21_V_per_m2": -8.27, "asymmetry": 0.67, "isotope": "155Gd", "quadrupole_coupling_size_MHz": 254, "highest_NQR_line_MHz": 136}, "Gd2": {"Vzz_1e21_V_per_m2": 9.63, "asymmetry": 0.92, "isotope": "155Gd", "quadrupole_coupling_size_MHz": 296, "highest_NQR_line_MHz": 167}, "Gd3": {"Vzz_1e21_V_per_m2": -14.2, "asymmetry": 0.48, "isotope": "155Gd", "quadrupole_coupling_size_MHz": 437, "highest_NQR_line_MHz": 227}, "Ru": {"Vzz_1e21_V_per_m2": -19.8, "asymmetry": 0.18, "isotope": "101Ru", "quadrupole_coupling_size_MHz": 220, "highest_NQR_line_MHz": 65.6}, "Cl1": {"Vzz_1e21_V_per_m2": -4.81, "asymmetry": 0.77, "Vzz_axis": "at 84° to its shortest bond (to Gd)", "isotope": "35Cl", "quadrupole_coupling_size_MHz": 9.5, "highest_NQR_line_MHz": 5.19}, "Cl2": {"Vzz_1e21_V_per_m2": -1.55, "asymmetry": 0.62, "Vzz_axis": "at 50° to its shortest bond (to Gd)", "isotope": "35Cl", "quadrupole_coupling_size_MHz": 3.07, "highest_NQR_line_MHz": 1.63}, "Cl3": {"Vzz_1e21_V_per_m2": -4.71, "asymmetry": 0.76, "Vzz_axis": "at 86° to its shortest bond (to Gd)", "isotope": "35Cl", "quadrupole_coupling_size_MHz": 9.3, "highest_NQR_line_MHz": 5.07}, "Cl4": {"Vzz_1e21_V_per_m2": -2.45, "asymmetry": 0.47, "Vzz_axis": "at 89° to its shortest bond (to Gd)", "isotope": "35Cl", "quadrupole_coupling_size_MHz": 4.83, "highest_NQR_line_MHz": 2.5}, "Cl5": {"Vzz_1e21_V_per_m2": -2.35, "asymmetry": 0.81, "Vzz_axis": "at 89° to its shortest bond (to Gd)", "isotope": "35Cl", "quadrupole_coupling_size_MHz": 4.65, "highest_NQR_line_MHz": 2.57}}}, "ground_state": {"method": "r²SCAN+rVV10", "program": "dft", "energy_above_hull_meV_per_atom": 0, "magnetic_order": "antiferromagnetic"}, "notes_on_the_results": {"notes": ["By Löwdin's projections, Cl1's p orbital along the axis of Vzz holds 1.88 electrons, and the two across it 1.79 each on average; Cl3's p orbital along the axis of Vzz holds 1.88 electrons, and the two across it 1.79 each on average; Cl4's p orbital along the axis of Vzz holds 1.86 electrons, and the two across it 1.80 each on average. These counts move charge from anions to cations, so they compare only between sites with like neighbours, and to about 0.03 electron. In our tests an imbalance of under 0.2 electron followed the gradient poorly.", "Where the asymmetry is near 1, Vzz's sign and axis say little.", "The remaining notes are on the crystal's structure and ground state.", "The ground state leaves out spin–orbit coupling, which is strong on Ru, and can change or remove the moments, and with them the order and any gap."]}, "run_times": {"this_property": ["r²SCAN+rVV10 single point with electric field gradients (34 atoms, 60 k-points, spin-polarised): 4.7 min on 16 vCPUs (Intel Xeon).", "r²SCAN+rVV10 single point (34 atoms, 60 k-points, spin-polarised): 7.9 min on 16 vCPUs (Intel Xeon).", "Together these used 3.4 vCPU-hours."]}}